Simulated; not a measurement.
{"formula": "V5MoFe2", "space_group": "I4/mmm", "property": "surface energy and work function", "of": {"face": "(1 1 0)", "terminations": ["V2Fe2, with V3Mo at 2.09 Å beneath it as cut", "V3Mo, with V2Fe2 at 2.09 Å beneath it as cut"]}, "method": {"name": "r²SCAN on a slab", "program": "dft", "known_error": "In our r²SCAN tests on four faces of Fe and Ni, work functions were 0.25 to 1.0 eV too low, and Fe's mean surface energy matched measurement; other magnets' are untested."}, "notes": ["The slab was started in the crystal's magnetic order, and no other was tried at the face.", "The surface stress is rough: in our test on one face of a metal, it went from 0.8 to 1.9 N/m with the mesh and the thickness.", "The moments are sizes, for each element's outermost atoms, however deep those lie. Each is within a sphere whose radius is about 0.4 of its atom's shortest bond, so a change in that bond at the face changes the value by that alone.", "The cut breaks 23.9 V–Fe (2.57 to 2.96 Å), 23.9 V–V (2.57 to 2.96 Å), 8.0 Mo–Fe (2.96 Å) and 8.0 V–Mo (2.57 Å) bonds per nm², for the two new faces together.", "The slab's two sides differ, so its energy and stress are their means, and any pair of numbers is in the order of the terminations.", "The slab is bare and stoichiometric. A learned potential (PET-OMat) chose its cut and starting positions, from which r²SCAN relaxed it, with its middle held. A reconstruction may have been missed, and no other thickness was tried.", "The remaining notes are on the crystal's structure and ground state.", "r²SCAN puts the magnetic metals Cr, Fe and Co too low in energy beside many of their compounds, so one that has been made can seem unstable, most of all where that element is among its competing phases.", "r²SCAN can give a metal moments that are too large, or that the real one lacks, and can choose the wrong order."], "values": {"mean_surface_energy_J_per_m2": 2.66, "work_function_eV": [4.53, 4.69], "mean_tensile_surface_stress_averaged_over_directions_N_per_m": 1.5, "outer_atoms_move_out_from_slab_middle_A": [{"Fe": -0.09, "V": 0.05}, {"V": -0.07, "Mo": 0.02}], "moment_within_spheres_of_topmost_atoms_μB": [{"Fe": 2.7, "V": 1.74, "Mo": 0.58}, {"Fe": 2.25, "V": 1.32, "Mo": 0.52}], "their_moment_within_spheres_in_the_crystal_μB": [{"Fe": 2.2, "V": 0.98, "Mo": 0.43}, {"Fe": 2.2, "V": 0.95, "Mo": 0.43}]}, "structure": {"cell": {"a": 5.921, "c": 5.99}, "sites": [["V", "2a", 0, 0, 0], ["V", "8f", 0.25, 0.25, 0.25], ["Mo", "2b", 0, 0, 0.5], ["Fe", "4c", 0, 0.5, 0]], "relaxed_in": "r²SCAN", "starting_structure": "a calculated one from the Alexandria database", "slab": {"atoms": 24, "thickness_A": 12.6, "surface_cell": {"a": 5.15, "b": 5.15, "gamma": 108.8}}}, "ground_state": {"method": "r²SCAN", "program": "dft", "energy_above_hull_meV_per_atom": 24, "magnetic_order": "ferrimagnetic"}, "run_times": {"this_property": ["The learned potential PET-OMat, first guess at the structure, which DFT may not use (8 atoms): 9 s on 4 vCPUs (AMD EPYC).", "The learned potential PET-OMat, screening and relaxations of candidate slabs, 3 runs (at most 96 atoms): from 19 s (1 face) to 78 s (12 faces) on 16 vCPUs, summing to 2.0 min.", "r²SCAN relaxation in a fixed cell, 3 runs (49 k-points, spin-polarised, cell with vacuum, 5 steps): from 98 s to 3.2 min (both of those: 24 atoms) on 16 vCPUs (Intel Xeon), summing to 6.6 min.", "r²SCAN single point, 6 runs (spin-polarised): from 51 s (8 atoms, 1,936 k-points) to 2.4 min (24 atoms, 121 k-points, cell with vacuum) on 16 vCPUs, summing to 7.0 min.", "Together these used 4.2 vCPU-hours.", "These runs were for 3 cuts of its faces together."]}}